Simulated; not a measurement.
{"formula": "Cs5HI4", "space_group": "I4", "property": "refractive index and optical absorption", "method": {"name": "r²SCAN+rVV10 by independent particles, moved to HSE06's gap, without excitons, local fields, phonons or spin–orbit coupling", "program": "dft", "known_error": "In our tests on 54 crystals with direct gaps over 1.2 eV, it missed the refractive index measured below the gap by 3% on average, while Abbe numbers were about a quarter too high, and absorption near the edge was often only half the measured."}, "notes": ["If p, d or f levels of I form a band edge, spin–orbit coupling mixes them, which can brighten a weak or forbidden transition, though not one that parity forbids.", "The onsets rest on HSE06's gap, which is too narrow in such halides, and leave out excitons, which lower a real edge and so take back part of that error. In our tests on five, that gap lay from 1.5 eV under the measured edge of absorption to 0.3 above it.", "Coordinates of k are in the reciprocal axes of the conventional cell.", "The remaining notes are on the crystal's structure and ground state.", "The gap in r²SCAN+rVV10 is typically 20 to 30% too narrow, by our tests."], "structure": {"cell": {"a": 11.706, "c": 7.583}, "sites": [["Cs", "2a", 0, 0, 0], ["Cs", "8c", 0.0926, 0.2688, 0.4514], ["H", "2a", 0, 0, 0.4171], ["I", "8c", 0.087, 0.3046, 0.9499]], "relaxed_in": "r²SCAN+rVV10", "starting_structure": "a calculated one from the Alexandria database"}, "values": {"refractive_index_at_long_wavelengths": 1.69, "electronic_permittivity": 2.86, "refractive_index_at_589_nm": 1.73, "birefringence_at_long_wavelengths": 0.001, "birefringence_at_589_nm": 0.002, "abbe_number": 25, "onset_of_direct_absorption_at_1_per_μm_eV": 4.37, "onset_above_band_gap_eV": 0.3, "onset_of_direct_absorption_at_10_per_μm_eV": 4.54, "direct_absorption_at_589_nm_per_μm": 0, "efficiency_of_an_ideal_solar_cell_0.5_μm_thick_by_direct_absorption_percent": 0.0}, "ground_state": {"method": "r²SCAN+rVV10", "program": "dft", "energy_above_hull_meV_per_atom": 63, "magnetic_order": "none"}, "notes_on_the_results": {"notes": ["Every transition is moved up by 0.65 eV, which makes the least direct gap 4.24 eV, as in HSE06. The band gap in HSE06 is 4.06 eV, and without phonons nothing is absorbed between the two.", "The transition across r²SCAN+rVV10's least direct gap, at the zone-boundary point k = (0.5, 0.5, 0), is weak: its Kane energy 2|p|²/m is 0.01 eV, as a mean over polarisations (0.02 across c and 0.00 along c). The first transition at that point whose mean Kane energy is 1 eV or more lies 1.32 eV higher.", "The polarisations' onsets lie close together: their spread, from where one reaches 1 per μm to where all do, is 0.04 eV.", "Up to 11 eV, the mean ε₂, smoothed by 0.1 eV, has peaks of 1.0 at 4.6 eV, 3.2 at 6.9 eV and 4.1 at 8.5 eV."]}, "run_times": {"this_property": ["HSE06 single point with band energies (10 atoms, 3×3×3 k-mesh, bands at 4 k-points): 37 s on 16 vCPUs (Intel Xeon).", "r²SCAN+rVV10 single point with independent-particle optics (10 atoms, 32 k-points, 16-point k-mesh for the optics, 141 bands, k·p interpolation between the k-points): 1.7 min on 4 vCPUs (Intel Xeon).", "r²SCAN+rVV10 single point with independent-particle optics (10 atoms, 32 k-points, 1 k-point for the optics, 37 empty bands): 1.7 min on 4 vCPUs (Intel Xeon).", "Together these used 23 vCPU-minutes."]}}